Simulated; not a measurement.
{"formula": "La2NCl3", "space_group": "Ibam", "property": "band gap under pressure", "method": {"name": "r²SCAN, from cells of slightly less and more volume with the shape and atoms relaxed, at 0 K", "program": "dft", "known_error": "In our tests of r²SCAN on nine mostly stiff crystals without moments, the gap's dE/d ln V was on average 1.0 eV from the measured one and its dE/dP 7 meV per GPa, though a soft crystal's error per GPa can be many times that."}, "notes": ["The remaining notes are on the crystal's structure and ground state.", "The gap of a halide in r²SCAN is typically 25 to 35% too narrow, by our tests."], "caution": "The crystal's structure or ground state is in some doubt; see the notes after the results.", "structure": {"cell": {"a": 6.946, "b": 13.829, "c": 6.171}, "sites": [["La", "8j", 0.177, 0.0937, 0], ["N", "4a", 0, 0, 0.25], ["Cl", "4b", 0.5, 0, 0.25], ["Cl", "8j", 0.1886, 0.8031, 0]], "relaxed_in": "r²SCAN", "starting_structure": "a calculated one from the Materials Project"}, "values": {"gap_slope_with_pressure_meV_per_GPa": -97.0, "gap_slope_with_log_volume_eV": 4.43, "least_direct_gap_slope_with_log_volume_eV": 4.43, "hydrostatic_bulk_modulus_GPa": 45.6}, "ground_state": {"method": "r²SCAN", "program": "dft", "energy_above_hull_meV_per_atom": 0, "band_gap_eV": 3.77, "magnetic_order": "none"}, "notes_on_the_results": {"notes": ["With 2% less and more volume (steps of 0.02 in ln V), and the shape and atoms relaxed, the pressure changes by +0.94 and −0.88 GPa, which is a bulk modulus of 45.6 GPa. Each 1% of volume changes a by 0.46%, b by 0.27% and c by 0.28%.", "The r²SCAN gap changes by −94 meV when squeezed and by +83 meV when stretched, so dE/d ln V is 4.43 eV and dE/dP is −97.0 meV per GPa.", "The gap stays direct, so the least direct gap has nearly the same slope.", "The remaining notes are on the crystal's structure and ground state.", "Learned potentials relaxed some other structures of this formula and put them higher, and DFT didn't calculate them, so one may still be lower."]}, "run_times": {"this_property": ["r²SCAN relaxation in a fixed cell, 6 runs (12 atoms, 128 k-points): from 11 s (1 step) to 16 s (4 steps) on 16 vCPUs (AMD EPYC), summing to 77 s.", "r²SCAN single point with band energies, 3 runs (12 atoms, 32 k-points): from 20 s (bands at 37 k-points) to 23 s (bands at 46 k-points) on 4 vCPUs (AMD EPYC), summing to 64 s.", "Together these used 25 vCPU-minutes."]}}